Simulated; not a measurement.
{"series": "Gases splitting across Ti–O in amorphous SrTiO₃", "what_changes": "the gas", "about": "These values are gathered from the members' own records, and the series may have further members that aren't given here. A pair of members is compared in the methods that have both. The methods disagree on it if two put it in opposite orders, each by more than any stated margin, and it's otherwise too close to tell if one is within that margin. Signs are counted likewise. A percentage is null where the mean size is within the margin. Agreement between methods doesn't show that they're right.", "quantities": [{"quantity": "the lowest top over the free gas, in eV", "methods_and_checks": ["Plane-wave PAW DFT in VASP 6.6.1, at Γ, in periodic amorphous cells with no surface, which a learned potential quenched or annealed and DFT relaxed. The learned potential PET-MAD searched the bonds, and r²SCAN+rVV10 repeated a few. The other methods are single points at its structures. A molecule H–Y splits across a bond M–X, to give M–Y and X–H. It reacts, with no second one to help it, and energies have no zero-point term. A top is a path's highest saddle, and its barrier counts from the lowest minimum found before it, inside the film. A lowest value is among the few bonds that DFT repeated, and a typical one is a mean over about three near the potential's median. Energies over the free gas include the strain of making room in a cell of fixed volume, which a surface would spare, and which can outweigh the bonds' own energies in a dense film or for a large molecule. At a metal, Y usually ends among several cations, of which M is only one and needn't be the nearest, so a film's different bonds can give much the same products. In a silicate X may have no second Si, so that the reaction there cuts no bridge between two Si. These reactions missed our thin check against measurements: the lowest energies of reaction were about 1.1 eV (530%) too low, the measured ones lay between our lowest and typical ones, and one of three orders was wrong. In small molecules all four functionals put such tops about 0.2 eV (15%) under CCSD(T)'s, so their agreement doesn't bound the error. A typical value is also unsure by about 0.2 eV (11 to 27%), from the choice of bonds. In films with a metal, a harder search moved values by up to 0.4 eV (about half their size), and a large molecule's typical ones by far more."], "members": [{"member": "H₂", "note": "M and X stay bonded.", "r²SCAN+rVV10": 0.73, "r²SCAN": 0.85, "rev-vdW-DF2": 0.85, "PBE0-D3(BJ)": 0.62}, {"member": "NH₃", "note": "M and X stay bonded.", "r²SCAN+rVV10": 0.12, "r²SCAN": 0.42, "rev-vdW-DF2": 0.31, "PBE0-D3(BJ)": 0.0}, {"member": "H₂O", "note": "Of the 7 bonds studied, the molecule splits at another bond first at 1. By the potential, the molecule splits at another bond first at 4 of 24 random bonds, so it may have easier ways to react. M and X stay bonded. The path's own end is only 0.01 eV under its top, so the way on to the products' lowest form may pass higher.", "r²SCAN+rVV10": -0.64, "r²SCAN": -0.4, "rev-vdW-DF2": -0.36, "PBE0-D3(BJ)": -0.64}, {"member": "HF", "note": "Of the 6 bonds studied, the molecule falls apart with no barrier once it's put there at 5 and splits at another bond first at 1. The lowest start with no barrier lies about 0.8 eV under the free gas, in r²SCAN+rVV10. By the potential, the molecule splits at another bond first at 7 of 24 random bonds, so it may have easier ways to react."}, {"member": "HCl", "note": "Of the 6 bonds studied, the molecule falls apart with no barrier once it's put there at 6. The lowest start with no barrier lies about 0.5 eV over the free gas, in r²SCAN+rVV10."}], "agreement": {"margin": 0.1, "all methods": {"on_each_member's_sign": {"agree": 2, "disagree": 0, "too_close_to_tell": 1}, "on_each_pair's_order": {"agree": 3, "disagree": 0}}, "r²SCAN against r²SCAN+rVV10": {"on_each_member's_sign": {"agree": 3, "disagree": 0}, "on_each_pair's_order": {"agree": 3, "disagree": 0}, "mean_difference": 0.22, "mean_absolute_difference_as_percent_of_the_mean_size": 44.3, "mean_absolute_difference_in_changes_between_members_as_percent_of_their_mean_size": 13.1}, "rev-vdW-DF2 against r²SCAN+rVV10": {"on_each_member's_sign": {"agree": 3, "disagree": 0}, "on_each_pair's_order": {"agree": 3, "disagree": 0}, "mean_difference": 0.197, "mean_absolute_difference_as_percent_of_the_mean_size": 39.6, "mean_absolute_difference_in_changes_between_members_as_percent_of_their_mean_size": 11.7}, "PBE0-D3(BJ) against r²SCAN+rVV10": {"on_each_member's_sign": {"agree": 2, "disagree": 0, "too_close_to_tell": 1}, "on_each_pair's_order": {"agree": 3, "disagree": 0}, "mean_difference": -0.0767, "mean_absolute_difference_as_percent_of_the_mean_size": 15.4, "mean_absolute_difference_in_changes_between_members_as_percent_of_their_mean_size": 8.8}}}, {"quantity": "the barrier at the bond with the lowest top, in eV", "methods_and_checks": ["Plane-wave PAW DFT in VASP 6.6.1, at Γ, in periodic amorphous cells with no surface, which a learned potential quenched or annealed and DFT relaxed. The learned potential PET-MAD searched the bonds, and r²SCAN+rVV10 repeated a few. The other methods are single points at its structures. A molecule H–Y splits across a bond M–X, to give M–Y and X–H. It reacts, with no second one to help it, and energies have no zero-point term. A top is a path's highest saddle, and its barrier counts from the lowest minimum found before it, inside the film. A lowest value is among the few bonds that DFT repeated, and a typical one is a mean over about three near the potential's median. Energies over the free gas include the strain of making room in a cell of fixed volume, which a surface would spare, and which can outweigh the bonds' own energies in a dense film or for a large molecule. At a metal, Y usually ends among several cations, of which M is only one and needn't be the nearest, so a film's different bonds can give much the same products. In a silicate X may have no second Si, so that the reaction there cuts no bridge between two Si. These reactions missed our thin check against measurements: the lowest energies of reaction were about 1.1 eV (530%) too low, the measured ones lay between our lowest and typical ones, and one of three orders was wrong. In small molecules all four functionals put such tops about 0.2 eV (15%) under CCSD(T)'s, so their agreement doesn't bound the error. A typical value is also unsure by about 0.2 eV (11 to 27%), from the choice of bonds. In films with a metal, a harder search moved values by up to 0.4 eV (about half their size), and a large molecule's typical ones by far more."], "members": [{"member": "H₂", "note": "M and X stay bonded.", "r²SCAN+rVV10": 0.43, "r²SCAN": 0.43, "rev-vdW-DF2": 0.47, "PBE0-D3(BJ)": 0.43}, {"member": "NH₃", "note": "M and X stay bonded.", "r²SCAN+rVV10": 0.17, "r²SCAN": 0.17, "rev-vdW-DF2": 0.18, "PBE0-D3(BJ)": 0.18}, {"member": "H₂O", "note": "Of the 7 bonds studied, the molecule splits at another bond first at 1. By the potential, the molecule splits at another bond first at 4 of 24 random bonds, so it may have easier ways to react. M and X stay bonded. The path's own end is only 0.01 eV under its top, so the way on to the products' lowest form may pass higher.", "rev-vdW-DF2": 0.34, "PBE0-D3(BJ)": 0.27}, {"member": "HF", "note": "Of the 6 bonds studied, the molecule falls apart with no barrier once it's put there at 5 and splits at another bond first at 1. By the potential, the molecule splits at another bond first at 7 of 24 random bonds, so it may have easier ways to react."}, {"member": "HCl", "note": "Of the 6 bonds studied, the molecule falls apart with no barrier once it's put there at 6."}]}, {"quantity": "the lowest energy of reaction, in eV", "methods_and_checks": ["Plane-wave PAW DFT in VASP 6.6.1, at Γ, in periodic amorphous cells with no surface, which a learned potential quenched or annealed and DFT relaxed. The learned potential PET-MAD searched the bonds, and r²SCAN+rVV10 repeated a few. The other methods are single points at its structures. A molecule H–Y splits across a bond M–X, to give M–Y and X–H. It reacts, with no second one to help it, and energies have no zero-point term. A top is a path's highest saddle, and its barrier counts from the lowest minimum found before it, inside the film. A lowest value is among the few bonds that DFT repeated, and a typical one is a mean over about three near the potential's median. Energies over the free gas include the strain of making room in a cell of fixed volume, which a surface would spare, and which can outweigh the bonds' own energies in a dense film or for a large molecule. At a metal, Y usually ends among several cations, of which M is only one and needn't be the nearest, so a film's different bonds can give much the same products. In a silicate X may have no second Si, so that the reaction there cuts no bridge between two Si. These reactions missed our thin check against measurements: the lowest energies of reaction were about 1.1 eV (530%) too low, the measured ones lay between our lowest and typical ones, and one of three orders was wrong. In small molecules all four functionals put such tops about 0.2 eV (15%) under CCSD(T)'s, so their agreement doesn't bound the error. A typical value is also unsure by about 0.2 eV (11 to 27%), from the choice of bonds. In films with a metal, a harder search moved values by up to 0.4 eV (about half their size), and a large molecule's typical ones by far more."], "members": [{"member": "H₂", "note": "H₂ might instead reduce the cations, with both H on O, which wasn't searched, and may end far lower. M and X stay bonded.", "r²SCAN+rVV10": 0.09, "r²SCAN": 0.22, "rev-vdW-DF2": 0.27, "PBE0-D3(BJ)": -0.1}, {"member": "NH₃", "note": "M and X stay bonded.", "r²SCAN+rVV10": -0.09, "r²SCAN": 0.22, "rev-vdW-DF2": 0.16, "PBE0-D3(BJ)": -0.23}, {"member": "H₂O", "note": "M and X stay bonded.", "r²SCAN+rVV10": -1.39, "r²SCAN": -1.14, "rev-vdW-DF2": -1.15, "PBE0-D3(BJ)": -1.38}, {"member": "HF", "note": "M and X stay bonded.", "r²SCAN+rVV10": -2.25, "r²SCAN": -2.07, "rev-vdW-DF2": -1.92, "PBE0-D3(BJ)": -2.16}, {"member": "HCl", "note": "M and X stay bonded. With the gas taken from the path's start, the film relaxes to a form 1.42 eV over its first, so energies over the bare film may be too high by as much.", "r²SCAN+rVV10": -1.56, "r²SCAN": -1.19, "rev-vdW-DF2": -1.23, "PBE0-D3(BJ)": -1.62}], "agreement": {"margin": 0.1, "all methods": {"on_each_member's_sign": {"agree": 3, "disagree": 1, "too_close_to_tell": 1}, "on_each_pair's_order": {"agree": 8, "disagree": 0, "too_close_to_tell": 2}}, "r²SCAN against r²SCAN+rVV10": {"on_each_member's_sign": {"agree": 3, "disagree": 0, "too_close_to_tell": 2}, "on_each_pair's_order": {"agree": 8, "disagree": 0, "too_close_to_tell": 2}, "mean_difference": 0.248, "mean_absolute_difference_as_percent_of_the_mean_size": 23.0, "mean_absolute_difference_in_changes_between_members_as_percent_of_their_mean_size": 9.9}, "rev-vdW-DF2 against r²SCAN+rVV10": {"on_each_member's_sign": {"agree": 3, "disagree": 0, "too_close_to_tell": 2}, "on_each_pair's_order": {"agree": 9, "disagree": 0, "too_close_to_tell": 1}, "mean_difference": 0.266, "mean_absolute_difference_as_percent_of_the_mean_size": 24.7, "mean_absolute_difference_in_changes_between_members_as_percent_of_their_mean_size": 6.3}, "PBE0-D3(BJ) against r²SCAN+rVV10": {"on_each_member's_sign": {"agree": 3, "disagree": 0, "too_close_to_tell": 2}, "on_each_pair's_order": {"agree": 10, "disagree": 0}, "mean_difference": -0.058, "mean_absolute_difference_as_percent_of_the_mean_size": 9.1, "mean_absolute_difference_in_changes_between_members_as_percent_of_their_mean_size": 11.5}}}, {"quantity": "a typical top over the free gas, in eV", "methods_and_checks": ["Plane-wave PAW DFT in VASP 6.6.1, at Γ, in periodic amorphous cells with no surface, which a learned potential quenched or annealed and DFT relaxed. The learned potential PET-MAD searched the bonds, and r²SCAN+rVV10 repeated a few. The other methods are single points at its structures. A molecule H–Y splits across a bond M–X, to give M–Y and X–H. It reacts, with no second one to help it, and energies have no zero-point term. A top is a path's highest saddle, and its barrier counts from the lowest minimum found before it, inside the film. A lowest value is among the few bonds that DFT repeated, and a typical one is a mean over about three near the potential's median. Energies over the free gas include the strain of making room in a cell of fixed volume, which a surface would spare, and which can outweigh the bonds' own energies in a dense film or for a large molecule. At a metal, Y usually ends among several cations, of which M is only one and needn't be the nearest, so a film's different bonds can give much the same products. In a silicate X may have no second Si, so that the reaction there cuts no bridge between two Si. These reactions missed our thin check against measurements: the lowest energies of reaction were about 1.1 eV (530%) too low, the measured ones lay between our lowest and typical ones, and one of three orders was wrong. In small molecules all four functionals put such tops about 0.2 eV (15%) under CCSD(T)'s, so their agreement doesn't bound the error. A typical value is also unsure by about 0.2 eV (11 to 27%), from the choice of bonds. In films with a metal, a harder search moved values by up to 0.4 eV (about half their size), and a large molecule's typical ones by far more."], "members": [{"member": "H₂", "note": "It's over 3 bonds. M and X stay bonded at 2 of them.", "r²SCAN+rVV10": 1.7, "r²SCAN": 1.83, "rev-vdW-DF2": 1.79, "PBE0-D3(BJ)": 1.66}, {"member": "NH₃", "note": "It's over 3 bonds. M and X stay bonded at 3 of them.", "r²SCAN+rVV10": 1.85, "r²SCAN": 2.16, "rev-vdW-DF2": 2.04, "PBE0-D3(BJ)": 1.78}, {"member": "H₂O", "note": "It's over 3 bonds. M and X stay bonded at 2 of them. A doubt at one of them: The path's own end is only 0.05 eV under its top, so the way on to the products' lowest form may pass higher.", "r²SCAN+rVV10": 0.54, "r²SCAN": 0.79, "rev-vdW-DF2": 0.74, "PBE0-D3(BJ)": 0.63}, {"member": "HF", "note": "Of the 3 typical bonds studied, the molecule falls apart with no barrier once it's put there at 2 and splits at another bond first at 1."}, {"member": "HCl", "note": "Of the 3 typical bonds studied, the molecule falls apart with no barrier once it's put there at 3."}], "agreement": {"margin": 0.1, "all methods": {"on_each_member's_sign": {"agree": 3, "disagree": 0}, "on_each_pair's_order": {"agree": 3, "disagree": 0}}, "r²SCAN against r²SCAN+rVV10": {"on_each_member's_sign": {"agree": 3, "disagree": 0}, "on_each_pair's_order": {"agree": 3, "disagree": 0}, "mean_difference": 0.23, "mean_absolute_difference_as_percent_of_the_mean_size": 16.9, "mean_absolute_difference_in_changes_between_members_as_percent_of_their_mean_size": 13.7}, "rev-vdW-DF2 against r²SCAN+rVV10": {"on_each_member's_sign": {"agree": 3, "disagree": 0}, "on_each_pair's_order": {"agree": 3, "disagree": 0}, "mean_difference": 0.16, "mean_absolute_difference_as_percent_of_the_mean_size": 11.7, "mean_absolute_difference_in_changes_between_members_as_percent_of_their_mean_size": 8.4}, "PBE0-D3(BJ) against r²SCAN+rVV10": {"on_each_member's_sign": {"agree": 3, "disagree": 0}, "on_each_pair's_order": {"agree": 3, "disagree": 0}, "mean_difference": -0.00667, "mean_absolute_difference_as_percent_of_the_mean_size": 4.9, "mean_absolute_difference_in_changes_between_members_as_percent_of_their_mean_size": 12.2}}}, {"quantity": "a typical energy of reaction, in eV", "methods_and_checks": ["Plane-wave PAW DFT in VASP 6.6.1, at Γ, in periodic amorphous cells with no surface, which a learned potential quenched or annealed and DFT relaxed. The learned potential PET-MAD searched the bonds, and r²SCAN+rVV10 repeated a few. The other methods are single points at its structures. A molecule H–Y splits across a bond M–X, to give M–Y and X–H. It reacts, with no second one to help it, and energies have no zero-point term. A top is a path's highest saddle, and its barrier counts from the lowest minimum found before it, inside the film. A lowest value is among the few bonds that DFT repeated, and a typical one is a mean over about three near the potential's median. Energies over the free gas include the strain of making room in a cell of fixed volume, which a surface would spare, and which can outweigh the bonds' own energies in a dense film or for a large molecule. At a metal, Y usually ends among several cations, of which M is only one and needn't be the nearest, so a film's different bonds can give much the same products. In a silicate X may have no second Si, so that the reaction there cuts no bridge between two Si. These reactions missed our thin check against measurements: the lowest energies of reaction were about 1.1 eV (530%) too low, the measured ones lay between our lowest and typical ones, and one of three orders was wrong. In small molecules all four functionals put such tops about 0.2 eV (15%) under CCSD(T)'s, so their agreement doesn't bound the error. A typical value is also unsure by about 0.2 eV (11 to 27%), from the choice of bonds. In films with a metal, a harder search moved values by up to 0.4 eV (about half their size), and a large molecule's typical ones by far more."], "members": [{"member": "H₂", "note": "It's over 3 bonds. M and X stay bonded at 2 of them.", "r²SCAN+rVV10": 1.1, "r²SCAN": 1.23, "rev-vdW-DF2": 1.23, "PBE0-D3(BJ)": 0.96}, {"member": "NH₃", "note": "It's over 3 bonds. M and X stay bonded at 3 of them.", "r²SCAN+rVV10": 1.2, "r²SCAN": 1.51, "rev-vdW-DF2": 1.44, "PBE0-D3(BJ)": 1.1}, {"member": "H₂O", "note": "It's over 3 bonds. M and X stay bonded at 2 of them.", "r²SCAN+rVV10": -0.26, "r²SCAN": 0.0, "rev-vdW-DF2": -0.03, "PBE0-D3(BJ)": -0.17}, {"member": "HF", "note": "It's over 3 bonds. The potential found a path of this reaction's own at only 12 of 24 random bonds. M and X stay bonded at 3 of them.", "r²SCAN+rVV10": -1.07, "r²SCAN": -0.89, "rev-vdW-DF2": -0.77, "PBE0-D3(BJ)": -0.94}, {"member": "HCl", "note": "It's over 3 bonds. M and X stay bonded at 2 of them. A doubt at one of them: With the gas taken from the path's start, the film relaxes to a form 0.73 eV over its first, so energies over the bare film may be too high by as much.", "r²SCAN+rVV10": 0.04, "r²SCAN": 0.4, "PBE0-D3(BJ)": -0.05}]}]}